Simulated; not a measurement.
{"material": "amorphous Ti₀.₈Sc₀.₂O₁.₉ on 4H-SiC", "family": "amorphous insulators on GaN and silicon carbide", "design": {"channel": "4H-SiC", "host": "Ti", "guest": "Sc", "share": 0.2, "nitrogen": 0}, "what": "one periodic stack of amorphous Ti₀.₈Sc₀.₂O₁.₉ and 4H-SiC(0001), with two interfaces", "formula": "Sc6Ti24C120H24O69Si120", "method": "Quenched from the melt with the learned potential PET-MAD, and partly relaxed in r²SCAN with the channel's inner planes held. The barriers use this stack's line-up, HSE06 edges for the channel, and dielectric-dependent PBE0 edges for the vibrating glass. The channel is two mirrored halves, whose backs are capped with hydrogen and face each other across a gap.", "check_against_measurements": {"summary": "Barriers for holes were compared with 18 photoemission values from three groups, mostly of simple oxides on GaN. A change of insulator within one group's values was 0.63 eV off, against 1.03 eV for predicting no change, but among the metal oxides alone it was hardly better than predicting no change. Barriers for electrons failed the same check (1.6 eV off, no better than no change), and oxynitrides, the interface's own dipole and the other properties are unchecked.", "properties": {"barrier for holes": {"bar": "missed, with an error in a change of 0.63 eV, where 0.5 was allowed and predicting no change gives 1.03", "least_change_taken_as_resolved": "0.65 eV"}}, "failed": {"barrier for electrons": "an error in a change of 1.63 eV, against a bar of 0.50 and 1.60 for predicting no change"}}, "known_limit": "Against 12 measured cases on GaN and SiC, ten of this method's conduction edges were within about 0.8 eV, as often high as low. MgO's was about 3 eV too low, and that of an oxide of Al and Ti 1.5 eV too high. So a change in the barrier for electrons between insulators was no better than predicting none.", "caveats": ["By our own rule, a cell is partly crystallised if its cations' strongest Bragg peak is over half a perfect crystal's. Glassy ones have 0.15 to 0.4 of it, and some lie between.", "The hybrid's gaps of these glasses can miss those of real films by about 2 eV either way. Silica's is 9.9 eV against a measured 8.9 (Afanas'ev and Stesmans, 2000), and MgO's barriers on GaN are 2.3 eV for holes and 0.1 for electrons, against a measured 1.2 and 2.8 (Supardan and colleagues, 2019)."], "quench_ps": 13.8, "partly_crystallised": false, "strongest_bragg_peak_of_the_cations": 0.308, "barriers_ev": {"electrons": -0.454, "holes": 2.088}, "r2scan_gap_at_one_k_point_ev": 1.539, "largest_force_left_ev_angstrom": 0.247, "structure_from_learned_potential": {"lattice_angstrom": [[9.228, 5.328, 0.0], [-9.228, 5.328, 0.0], [0.0, 0.0, 43.205]], "sites_fractional": [["Si", 0.9971, 0.5001, 0.6345], ["Si", 0.1629, 0.8322, 0.6346], ["Si", 0.0032, 0.0047, 0.6334], ["Si", 0.1643, 0.3343, 0.634], ["Si", 0.333, 0.6696, 0.6362], ["Si", 0.3297, 0.1683, 0.6337], ["Si", 0.5014, 0.5009, 0.635], ["Si", 0.6706, 0.8363, 0.6358], ["Si", 0.4981, 0.0007, 0.6343], ["Si", 0.6618, 0.3298, 0.6349], ["Si", 0.8325, 0.6692, 0.6328], ["Si", 0.8302, 0.1673, 0.6326], ["C", 0.1648, 0.666, 0.6201], ["C", 0.3306, 0.9999, 0.6203], ["C", 0.1664, 0.1704, 0.6186], ["C", 0.3331, 0.5019, 0.6213], ["C", 0.5012, 0.8348, 0.6209], ["C", 0.4987, 0.3332, 0.6197], ["C", 0.6657, 0.6683, 0.6197], ["C", 0.8345, 0.0023, 0.6195], ["C", 0.6632, 0.1662, 0.6192], ["C", 0.8297, 0.4985, 0.6202], ["C", 0.9999, 0.8358, 0.6192], ["C", 0.9986, 0.3352, 0.6196], ["Si", 0.1663, 0.6664, 0.5764], ["Si", 0.3328, 0.9998, 0.5763], ["Si", 0.1666, 0.1675, 0.5756], ["Si", 0.3333, 0.5005, 0.5768], ["Si", 0.5003, 0.8334, 0.5768], ["Si", 0.4999, 0.3333, 0.5762], ["Si", 0.6662, 0.6671, 0.5762], ["Si", 0.8333, 0.0001, 0.576], ["Si", 0.6656, 0.1664, 0.5758], ["Si", 0.8325, 0.4994, 0.5762], ["Si", 0.0002, 0.8338, 0.5758], ["Si", 0.0001, 0.3339, 0.5759], ["C", 0.1667, 0.5, 0.5616], ["C", 0.3333, 0.8333, 0.5616], ["C", 0.1667, 1.0, 0.5616], ["C", 0.3333, 0.3333, 0.5616], ["C", 0.5, 0.6667, 0.5616], ["C", 0.5, 0.1667, 0.5616], ["C", 0.6667, 0.5, 0.5616], ["C", 0.8333, 0.8333, 0.5616], ["C", 0.6667, 1.0, 0.5616], ["C", 0.8333, 0.3333, 0.5616], ["C", 0.0, 0.6667, 0.5616], ["C", 0.0, 0.1667, 0.5616], ["Si", 0.1667, 0.5, 0.5177], ["Si", 0.3333, 0.8333, 0.5177], ["Si", 0.1667, 1.0, 0.5177], ["Si", 0.3333, 0.3333, 0.5177], ["Si", 0.5, 0.6667, 0.5177], ["Si", 0.5, 0.1667, 0.5177], ["Si", 0.6667, 0.5, 0.5177], ["Si", 0.8333, 0.8333, 0.5177], ["Si", 0.6667, 1.0, 0.5177], ["Si", 0.8333, 0.3333, 0.5177], ["Si", 0.0, 0.6667, 0.5177], ["Si", 0.0, 0.1667, 0.5177], ["C", 0.1667, 0.6667, 0.5031], ["C", 0.3333, 0.0, 0.5031], ["C", 0.1667, 0.1667, 0.5031], ["C", 0.3333, 0.5, 0.5031], ["C", 0.5, 0.8333, 0.5031], ["C", 0.5, 0.3333, 0.5031], ["C", 0.6667, 0.6667, 0.5031], ["C", 0.8333, 0.0, 0.5031], ["C", 0.6667, 0.1667, 0.5031], ["C", 0.8333, 0.5, 0.5031], ["C", 0.0, 0.8333, 0.5031], ["C", 0.0, 0.3333, 0.5031], ["Si", 0.1667, 0.6667, 0.4594], ["Si", 0.3333, 0.0, 0.4594], ["Si", 0.1667, 0.1667, 0.4594], ["Si", 0.3333, 0.5, 0.4594], ["Si", 0.5, 0.8333, 0.4594], ["Si", 0.5, 0.3333, 0.4594], ["Si", 0.6667, 0.6667, 0.4594], ["Si", 0.8333, 0.0, 0.4594], ["Si", 0.6667, 0.1667, 0.4594], ["Si", 0.8333, 0.5, 0.4594], ["Si", 0.0, 0.8333, 0.4594], ["Si", 0.0, 0.3333, 0.4594], ["C", 1.0, 0.5, 0.445], ["C", 0.1667, 0.8333, 0.445], ["C", 0.0, 0.0, 0.445], ["C", 0.1667, 0.3333, 0.445], ["C", 0.3333, 0.6667, 0.445], ["C", 0.3333, 0.1667, 0.445], ["C", 0.5, 0.5, 0.445], ["C", 0.6667, 0.8333, 0.445], ["C", 0.5, 1.0, 0.445], ["C", 0.6667, 0.3333, 0.445], ["C", 0.8333, 0.6667, 0.445], ["C", 0.8333, 0.1667, 0.445], ["Si", 1.0, 0.5, 0.4012], ["Si", 0.1667, 0.8333, 0.4012], ["Si", 0.0, 0.0, 0.4012], ["Si", 0.1667, 0.3333, 0.4012], ["Si", 0.3333, 0.6667, 0.4012], ["Si", 0.3333, 0.1667, 0.4012], ["Si", 0.5, 0.5, 0.4012], ["Si", 0.6667, 0.8333, 0.4012], ["Si", 0.5, 1.0, 0.4012], ["Si", 0.6667, 0.3333, 0.4012], ["Si", 0.8333, 0.6667, 0.4012], ["Si", 0.8333, 0.1667, 0.4012], ["C", 0.1667, 0.6667, 0.3866], ["C", 0.3333, 0.0, 0.3866], ["C", 0.1667, 0.1667, 0.3866], ["C", 0.3333, 0.5, 0.3866], ["C", 0.5, 0.8333, 0.3866], ["C", 0.5, 0.3333, 0.3866], ["C", 0.6667, 0.6667, 0.3866], ["C", 0.8333, 0.0, 0.3866], ["C", 0.6667, 0.1667, 0.3866], ["C", 0.8333, 0.5, 0.3866], ["C", 0.0, 0.8333, 0.3866], ["C", 0.0, 0.3333, 0.3866], ["H", 0.1667, 0.6667, 0.3618], ["H", 0.3333, 0.0, 0.3618], ["H", 0.1667, 0.1667, 0.3618], ["H", 0.3333, 0.5, 0.3618], ["H", 0.5, 0.8333, 0.3618], ["H", 0.5, 0.3333, 0.3618], ["H", 0.6667, 0.6667, 0.3618], ["H", 0.8333, 0.0, 0.3618], ["H", 0.6667, 0.1667, 0.3618], ["H", 0.8333, 0.5, 0.3618], ["H", 0.0, 0.8333, 0.3618], ["H", 0.0, 0.3333, 0.3618], ["Si", 0.9988, 0.5002, 0.0005], ["Si", 0.167, 0.8358, 0.9994], ["Si", 0.0044, 0.0019, 0.0001], ["Si", 0.1687, 0.3361, 0.0001], ["Si", 0.3334, 0.6728, 0.9998], ["Si", 0.3348, 0.1686, 0.9998], ["Si", 0.5042, 0.5038, 0.9992], ["Si", 0.6681, 0.8361, 1.0], ["Si", 0.5001, 0.0021, 0.9995], ["Si", 0.6674, 0.3342, 0.0001], ["Si", 0.8307, 0.665, 0.9996], ["Si", 0.8348, 0.172, 0.9994], ["C", 0.1652, 0.6686, 0.0142], ["C", 0.3334, 0.0013, 0.0146], ["C", 0.1693, 0.1696, 0.0146], ["C", 0.3359, 0.5047, 0.0131], ["C", 0.5014, 0.8367, 0.0144], ["C", 0.5008, 0.3349, 0.0141], ["C", 0.6676, 0.6697, 0.0148], ["C", 0.8365, 0.004, 0.0132], ["C", 0.6662, 0.1673, 0.0144], ["C", 0.8323, 0.4998, 0.0149], ["C", 0.9994, 0.8326, 0.0139], ["C", 0.0021, 0.3353, 0.0148], ["Si", 0.1663, 0.6672, 0.0581], ["Si", 0.3333, 0.0002, 0.0582], ["Si", 0.1672, 0.1672, 0.0582], ["Si", 0.334, 0.5011, 0.0577], ["Si", 0.5002, 0.8339, 0.0581], ["Si", 0.5002, 0.3335, 0.058], ["Si", 0.6667, 0.6671, 0.0582], ["Si", 0.834, 0.0008, 0.0577], ["Si", 0.6664, 0.1667, 0.0581], ["Si", 0.833, 0.4999, 0.0583], ["Si", 0.9999, 0.8329, 0.0579], ["Si", 0.0003, 0.3335, 0.0583], ["C", 0.1667, 0.5, 0.0727], ["C", 0.3333, 0.8333, 0.0727], ["C", 0.1667, 1.0, 0.0727], ["C", 0.3333, 0.3333, 0.0727], ["C", 0.5, 0.6667, 0.0727], ["C", 0.5, 0.1667, 0.0727], ["C", 0.6667, 0.5, 0.0727], ["C", 0.8333, 0.8333, 0.0727], ["C", 0.6667, 1.0, 0.0727], ["C", 0.8333, 0.3333, 0.0727], ["C", 0.0, 0.6667, 0.0727], ["C", 0.0, 0.1667, 0.0727], ["Si", 0.1667, 0.5, 0.1166], ["Si", 0.3333, 0.8333, 0.1166], ["Si", 0.1667, 1.0, 0.1166], ["Si", 0.3333, 0.3333, 0.1166], ["Si", 0.5, 0.6667, 0.1166], ["Si", 0.5, 0.1667, 0.1166], ["Si", 0.6667, 0.5, 0.1166], ["Si", 0.8333, 0.8333, 0.1166], ["Si", 0.6667, 1.0, 0.1166], ["Si", 0.8333, 0.3333, 0.1166], ["Si", 0.0, 0.6667, 0.1166], ["Si", 0.0, 0.1667, 0.1166], ["C", 0.1667, 0.6667, 0.1312], ["C", 0.3333, 0.0, 0.1312], ["C", 0.1667, 0.1667, 0.1312], ["C", 0.3333, 0.5, 0.1312], ["C", 0.5, 0.8333, 0.1312], ["C", 0.5, 0.3333, 0.1312], ["C", 0.6667, 0.6667, 0.1312], ["C", 0.8333, 0.0, 0.1312], ["C", 0.6667, 0.1667, 0.1312], ["C", 0.8333, 0.5, 0.1312], ["C", 0.0, 0.8333, 0.1312], ["C", 0.0, 0.3333, 0.1312], ["Si", 0.1667, 0.6667, 0.1748], ["Si", 0.3333, 0.0, 0.1748], ["Si", 0.1667, 0.1667, 0.1748], ["Si", 0.3333, 0.5, 0.1748], ["Si", 0.5, 0.8333, 0.1748], ["Si", 0.5, 0.3333, 0.1748], ["Si", 0.6667, 0.6667, 0.1748], ["Si", 0.8333, 0.0, 0.1748], ["Si", 0.6667, 0.1667, 0.1748], ["Si", 0.8333, 0.5, 0.1748], ["Si", 0.0, 0.8333, 0.1748], ["Si", 0.0, 0.3333, 0.1748], ["C", 1.0, 0.5, 0.1893], ["C", 0.1667, 0.8333, 0.1893], ["C", 0.0, 0.0, 0.1893], ["C", 0.1667, 0.3333, 0.1893], ["C", 0.3333, 0.6667, 0.1893], ["C", 0.3333, 0.1667, 0.1893], ["C", 0.5, 0.5, 0.1893], ["C", 0.6667, 0.8333, 0.1893], ["C", 0.5, 1.0, 0.1893], ["C", 0.6667, 0.3333, 0.1893], ["C", 0.8333, 0.6667, 0.1893], ["C", 0.8333, 0.1667, 0.1893], ["Si", 1.0, 0.5, 0.2331], ["Si", 0.1667, 0.8333, 0.2331], ["Si", 0.0, 0.0, 0.2331], ["Si", 0.1667, 0.3333, 0.2331], ["Si", 0.3333, 0.6667, 0.2331], ["Si", 0.3333, 0.1667, 0.2331], ["Si", 0.5, 0.5, 0.2331], ["Si", 0.6667, 0.8333, 0.2331], ["Si", 0.5, 1.0, 0.2331], ["Si", 0.6667, 0.3333, 0.2331], ["Si", 0.8333, 0.6667, 0.2331], ["Si", 0.8333, 0.1667, 0.2331], ["C", 0.1667, 0.6667, 0.2477], ["C", 0.3333, 0.0, 0.2477], ["C", 0.1667, 0.1667, 0.2477], ["C", 0.3333, 0.5, 0.2477], ["C", 0.5, 0.8333, 0.2477], ["C", 0.5, 0.3333, 0.2477], ["C", 0.6667, 0.6667, 0.2477], ["C", 0.8333, 0.0, 0.2477], ["C", 0.6667, 0.1667, 0.2477], ["C", 0.8333, 0.5, 0.2477], ["C", 0.0, 0.8333, 0.2477], ["C", 0.0, 0.3333, 0.2477], ["H", 0.1667, 0.6667, 0.2725], ["H", 0.3333, 0.0, 0.2725], ["H", 0.1667, 0.1667, 0.2725], ["H", 0.3333, 0.5, 0.2725], ["H", 0.5, 0.8333, 0.2725], ["H", 0.5, 0.3333, 0.2725], ["H", 0.6667, 0.6667, 0.2725], ["H", 0.8333, 0.0, 0.2725], ["H", 0.6667, 0.1667, 0.2725], ["H", 0.8333, 0.5, 0.2725], ["H", 0.0, 0.8333, 0.2725], ["H", 0.0, 0.3333, 0.2725], ["Ti", 0.6669, 0.5282, 0.934], ["O", 0.2915, 0.7114, 0.7694], ["O", 0.7963, 0.8541, 0.8441], ["Ti", 0.1676, 0.0124, 0.9353], ["Ti", 0.9764, 0.3064, 0.6982], ["O", 0.6793, 0.2046, 0.9085], ["Ti", 0.6479, 0.8245, 0.9208], ["O", 0.1171, 0.6928, 0.7243], ["O", 0.6685, 0.3318, 0.9614], ["Ti", 0.7812, 0.5782, 0.7606], ["O", 0.0761, 0.0075, 0.8425], ["O", 0.3128, 0.1735, 0.6712], ["O", 0.5285, 0.2147, 0.7268], ["O", 0.7959, 0.2275, 0.7237], ["O", 0.6678, 0.669, 0.9101], ["O", 0.9682, 0.6925, 0.8554], ["O", 0.9048, 0.2816, 0.853], ["Ti", 0.106, 0.575, 0.7624], ["O", 0.7965, 0.5022, 0.7214], ["Ti", 0.6269, 0.8488, 0.835], ["O", 0.4671, 0.8103, 0.9095], ["O", 0.7813, 0.727, 0.7876], ["O", 0.633, 0.0076, 0.8499], ["O", 0.156, 0.8195, 0.6724], ["Sc", 0.9288, 0.2273, 0.7626], ["O", 0.0962, 0.9257, 0.7877], ["O", 0.6368, 0.2625, 0.8418], ["O", 0.6253, 0.6017, 0.7405], ["O", 0.0019, 0.1665, 0.7174], ["Ti", 0.7194, 0.1889, 0.8667], ["Ti", 0.156, 0.3234, 0.921], ["O", 0.2989, 0.9397, 0.7432], ["O", 0.5221, 0.5054, 0.9618], ["O", 0.5283, 0.3446, 0.914], ["O", 0.57, 0.8373, 0.791], ["O", 0.6967, 0.8469, 0.6728], ["O", 0.0569, 0.4249, 0.7334], ["Ti", 0.6301, 0.1576, 0.7022], ["Ti", 0.3391, 0.8405, 0.9357], ["O", 0.3356, 0.1615, 0.9614], ["Ti", 0.1874, 0.1856, 0.6999], ["O", 0.8336, 0.1949, 0.9621], ["Ti", 0.4467, 0.9062, 0.7668], ["Ti", 0.3481, 0.1475, 0.7503], ["O", 0.333, 0.6861, 0.6735], ["O", 0.8512, 0.5161, 0.912], ["O", 0.4896, 0.0025, 0.9612], ["Ti", 0.3214, 0.6446, 0.8816], ["O", 0.1738, 0.3369, 0.9622], ["Ti", 0.0953, 0.8524, 0.7506], ["Sc", 0.5629, 0.4204, 0.7071], ["O", 0.7621, 0.1955, 0.7887], ["Ti", 0.9528, 0.6348, 0.6983], ["O", 0.6481, 0.3116, 0.6733], ["Ti", 0.51, 0.1889, 0.9309], ["Sc", 0.9452, 0.8086, 0.8219], ["Ti", 0.0044, 0.6794, 0.8948], ["O", 0.0196, 0.0171, 0.6712], ["Sc", 0.3219, 0.8293, 0.6996], ["O", 0.9852, 0.4878, 0.9629], ["O", 0.9299, 0.7805, 0.7255], ["O", 0.4941, 0.0068, 0.6728], ["O", 0.5235, 0.9398, 0.7294], ["O", 0.9857, 0.493, 0.6733], ["O", 0.1801, 0.3029, 0.8332], ["O", 0.8139, 0.648, 0.9623], ["O", 0.3427, 0.0186, 0.9157], ["O", 0.1581, 0.0456, 0.7299], ["Ti", 0.0771, 0.3939, 0.8333], ["O", 0.5131, 0.497, 0.6722], ["O", 0.1795, 0.5675, 0.8516], ["O", 0.033, 0.0042, 0.9627], ["O", 0.1325, 0.1427, 0.9085], ["O", 0.1802, 0.8517, 0.9608], ["O", 0.3477, 0.3027, 0.7245], ["O", 0.2952, 0.4856, 0.9011], ["O", 0.6783, 0.4143, 0.781], ["Ti", 0.6652, 0.7687, 0.7636], ["O", 0.0056, 0.1294, 0.7877], ["O", 0.7915, 0.9742, 0.9022], ["O", 0.9961, 0.3318, 0.9122], ["O", 0.8216, 0.1773, 0.6703], ["O", 0.9813, 0.6489, 0.7744], ["O", 0.1956, 0.7122, 0.9034], ["O", 0.4768, 0.704, 0.8543], ["O", 0.4688, 0.0751, 0.785], ["Sc", 0.8576, 0.9084, 0.702], ["O", 0.7746, 0.9225, 0.7428], ["O", 0.0472, 0.4249, 0.792], ["Ti", 0.6333, 0.2395, 0.7997], ["Ti", 0.8607, 0.3463, 0.936], ["O", 0.0279, 0.8601, 0.9076], ["O", 0.1443, 0.3219, 0.6725], ["O", 0.6672, 0.8412, 0.9623], ["Sc", 0.9602, 0.9776, 0.8818], ["Ti", 0.1482, 0.142, 0.81], ["O", 0.329, 0.7012, 0.9626], ["O", 0.8461, 0.6768, 0.6706], ["O", 0.318, 0.2129, 0.7855]]}, "structure_after_r2scan": {"lattice_angstrom": [[9.228, 5.328, 0.0], [-9.228, 5.328, 0.0], [0.0, 0.0, 43.205]], "sites_fractional": [["Si", 0.9994, 0.4976, 0.6344], ["Si", 0.1644, 0.8294, 0.6348], ["Si", 0.0025, 0.0014, 0.6338], ["Si", 0.165, 0.3312, 0.6338], ["Si", 0.3344, 0.6675, 0.6358], ["Si", 0.3304, 0.1654, 0.6334], ["Si", 0.5027, 0.4982, 0.6355], ["Si", 0.6689, 0.8325, 0.6351], ["Si", 0.4994, 0.999, 0.6341], ["Si", 0.6627, 0.3271, 0.6354], ["Si", 0.8336, 0.6667, 0.6338], ["Si", 0.8303, 0.1648, 0.6331], ["C", 0.1659, 0.6639, 0.6201], ["C", 0.3314, 0.9975, 0.6204], ["C", 0.166, 0.1669, 0.6188], ["C", 0.3341, 0.4994, 0.6216], ["C", 0.5012, 0.8328, 0.6205], ["C", 0.4995, 0.3309, 0.62], ["C", 0.6669, 0.6655, 0.6199], ["C", 0.8345, 0.0002, 0.6199], ["C", 0.6646, 0.1646, 0.6194], ["C", 0.8313, 0.497, 0.621], ["C", 0.0004, 0.8331, 0.6198], ["C", 0.999, 0.3322, 0.6198], ["Si", 0.1665, 0.666, 0.5764], ["Si", 0.3328, 0.9992, 0.5763], ["Si", 0.1663, 0.1667, 0.5756], ["Si", 0.3336, 0.5, 0.5768], ["Si", 0.5003, 0.8331, 0.5765], ["Si", 0.5001, 0.333, 0.5763], ["Si", 0.6666, 0.6664, 0.5763], ["Si", 0.8335, 1.0, 0.5761], ["Si", 0.6659, 0.1662, 0.5759], ["Si", 0.8326, 0.4992, 0.5765], ["Si", 0.0002, 0.8334, 0.5761], ["Si", 1.0, 0.3333, 0.5759], ["C", 0.1667, 0.5, 0.5616], ["C", 0.3333, 0.8333, 0.5616], ["C", 0.1667, 1.0, 0.5616], ["C", 0.3333, 0.3333, 0.5616], ["C", 0.5, 0.6667, 0.5616], ["C", 0.5, 0.1667, 0.5616], ["C", 0.6667, 0.5, 0.5616], ["C", 0.8333, 0.8333, 0.5616], ["C", 0.6667, 1.0, 0.5616], ["C", 0.8333, 0.3333, 0.5616], ["C", 0.0, 0.6667, 0.5616], ["C", 0.0, 0.1667, 0.5616], ["Si", 0.1667, 0.5, 0.5177], ["Si", 0.3333, 0.8333, 0.5177], ["Si", 0.1667, 1.0, 0.5177], ["Si", 0.3333, 0.3333, 0.5177], ["Si", 0.5, 0.6667, 0.5177], ["Si", 0.5, 0.1667, 0.5177], ["Si", 0.6667, 0.5, 0.5177], ["Si", 0.8333, 0.8333, 0.5177], ["Si", 0.6667, 1.0, 0.5177], ["Si", 0.8333, 0.3333, 0.5177], ["Si", 0.0, 0.6667, 0.5177], ["Si", 0.0, 0.1667, 0.5177], ["C", 0.1667, 0.6667, 0.5031], ["C", 0.3333, 0.0, 0.5031], ["C", 0.1667, 0.1667, 0.5031], ["C", 0.3333, 0.5, 0.5031], ["C", 0.5, 0.8333, 0.5031], ["C", 0.5, 0.3333, 0.5031], ["C", 0.6667, 0.6667, 0.5031], ["C", 0.8333, 0.0, 0.5031], ["C", 0.6667, 0.1667, 0.5031], ["C", 0.8333, 0.5, 0.5031], ["C", 0.0, 0.8333, 0.5031], ["C", 0.0, 0.3333, 0.5031], ["Si", 0.1667, 0.6667, 0.4594], ["Si", 0.3333, 0.0, 0.4594], ["Si", 0.1667, 0.1667, 0.4594], ["Si", 0.3333, 0.5, 0.4594], ["Si", 0.5, 0.8333, 0.4594], ["Si", 0.5, 0.3333, 0.4594], ["Si", 0.6667, 0.6667, 0.4594], ["Si", 0.8333, 0.0, 0.4594], ["Si", 0.6667, 0.1667, 0.4594], ["Si", 0.8333, 0.5, 0.4594], ["Si", 0.0, 0.8333, 0.4594], ["Si", 0.0, 0.3333, 0.4594], ["C", 1.0, 0.5, 0.445], ["C", 0.1667, 0.8333, 0.445], ["C", 0.0, 0.0, 0.445], ["C", 0.1667, 0.3333, 0.445], ["C", 0.3333, 0.6667, 0.445], ["C", 0.3333, 0.1667, 0.445], ["C", 0.5, 0.5, 0.445], ["C", 0.6667, 0.8333, 0.445], ["C", 0.5, 1.0, 0.445], ["C", 0.6667, 0.3333, 0.445], ["C", 0.8333, 0.6667, 0.445], ["C", 0.8333, 0.1667, 0.445], ["Si", 1.0, 0.5, 0.4012], ["Si", 0.1667, 0.8333, 0.4012], ["Si", 0.0, 0.0, 0.4012], ["Si", 0.1667, 0.3333, 0.4012], ["Si", 0.3333, 0.6667, 0.4012], ["Si", 0.3333, 0.1667, 0.4012], ["Si", 0.5, 0.5, 0.4012], ["Si", 0.6667, 0.8333, 0.4012], ["Si", 0.5, 1.0, 0.4012], ["Si", 0.6667, 0.3333, 0.4012], ["Si", 0.8333, 0.6667, 0.4012], ["Si", 0.8333, 0.1667, 0.4012], ["C", 0.1667, 0.6667, 0.3866], ["C", 0.3333, 0.0, 0.3866], ["C", 0.1667, 0.1667, 0.3866], ["C", 0.3333, 0.5, 0.3866], ["C", 0.5, 0.8333, 0.3866], ["C", 0.5, 0.3333, 0.3866], ["C", 0.6667, 0.6667, 0.3866], ["C", 0.8333, 0.0, 0.3866], ["C", 0.6667, 0.1667, 0.3866], ["C", 0.8333, 0.5, 0.3866], ["C", 0.0, 0.8333, 0.3866], ["C", 0.0, 0.3333, 0.3866], ["H", 0.1667, 0.6667, 0.3618], ["H", 0.3333, 0.0, 0.3618], ["H", 0.1667, 0.1667, 0.3618], ["H", 0.3333, 0.5, 0.3618], ["H", 0.5, 0.8333, 0.3618], ["H", 0.5, 0.3333, 0.3618], ["H", 0.6667, 0.6667, 0.3618], ["H", 0.8333, 0.0, 0.3618], ["H", 0.6667, 0.1667, 0.3618], ["H", 0.8333, 0.5, 0.3618], ["H", 0.0, 0.8333, 0.3618], ["H", 0.0, 0.3333, 0.3618], ["Si", 0.9979, 0.4996, 0.0007], ["Si", 0.1657, 0.8348, 0.9993], ["Si", 0.0034, 0.0009, 1.0], ["Si", 0.1659, 0.3344, 0.0003], ["Si", 0.3319, 0.6716, 0.9999], ["Si", 0.3338, 0.1675, 0.9995], ["Si", 0.5031, 0.5024, 0.9992], ["Si", 0.6669, 0.8353, 0.9999], ["Si", 0.4986, 0.0006, 0.9997], ["Si", 0.6664, 0.3331, 0.0004], ["Si", 0.8296, 0.6645, 0.9998], ["Si", 0.8337, 0.1712, 0.9999], ["C", 0.1643, 0.6679, 0.0142], ["C", 0.3323, 0.0005, 0.0144], ["C", 0.1683, 0.1688, 0.0144], ["C", 0.3345, 0.5032, 0.0128], ["C", 0.5005, 0.8355, 0.0143], ["C", 0.4998, 0.3339, 0.014], ["C", 0.6663, 0.6691, 0.0147], ["C", 0.8356, 0.003, 0.0131], ["C", 0.6649, 0.1661, 0.0145], ["C", 0.8316, 0.4995, 0.0149], ["C", 0.9985, 0.8319, 0.0139], ["C", 0.0009, 0.3347, 0.0151], ["Si", 0.166, 0.667, 0.0581], ["Si", 0.3331, 1.0, 0.058], ["Si", 0.1671, 0.167, 0.0581], ["Si", 0.3338, 0.5008, 0.0576], ["Si", 0.5, 0.8337, 0.0581], ["Si", 0.4999, 0.3332, 0.058], ["Si", 0.6664, 0.667, 0.0581], ["Si", 0.8339, 0.0006, 0.0577], ["Si", 0.666, 0.1663, 0.0582], ["Si", 0.8328, 0.4997, 0.0583], ["Si", 0.9997, 0.8327, 0.0579], ["Si", 0.0, 0.3334, 0.0584], ["C", 0.1667, 0.5, 0.0727], ["C", 0.3333, 0.8333, 0.0727], ["C", 0.1667, 1.0, 0.0727], ["C", 0.3333, 0.3333, 0.0727], ["C", 0.5, 0.6667, 0.0727], ["C", 0.5, 0.1667, 0.0727], ["C", 0.6667, 0.5, 0.0727], ["C", 0.8333, 0.8333, 0.0727], ["C", 0.6667, 1.0, 0.0727], ["C", 0.8333, 0.3333, 0.0727], ["C", 0.0, 0.6667, 0.0727], ["C", 0.0, 0.1667, 0.0727], ["Si", 0.1667, 0.5, 0.1166], ["Si", 0.3333, 0.8333, 0.1166], ["Si", 0.1667, 1.0, 0.1166], ["Si", 0.3333, 0.3333, 0.1166], ["Si", 0.5, 0.6667, 0.1166], ["Si", 0.5, 0.1667, 0.1166], ["Si", 0.6667, 0.5, 0.1166], ["Si", 0.8333, 0.8333, 0.1166], ["Si", 0.6667, 1.0, 0.1166], ["Si", 0.8333, 0.3333, 0.1166], ["Si", 0.0, 0.6667, 0.1166], ["Si", 0.0, 0.1667, 0.1166], ["C", 0.1667, 0.6667, 0.1312], ["C", 0.3333, 0.0, 0.1312], ["C", 0.1667, 0.1667, 0.1312], ["C", 0.3333, 0.5, 0.1312], ["C", 0.5, 0.8333, 0.1312], ["C", 0.5, 0.3333, 0.1312], ["C", 0.6667, 0.6667, 0.1312], ["C", 0.8333, 0.0, 0.1312], ["C", 0.6667, 0.1667, 0.1312], ["C", 0.8333, 0.5, 0.1312], ["C", 0.0, 0.8333, 0.1312], ["C", 0.0, 0.3333, 0.1312], ["Si", 0.1667, 0.6667, 0.1748], ["Si", 0.3333, 0.0, 0.1748], ["Si", 0.1667, 0.1667, 0.1748], ["Si", 0.3333, 0.5, 0.1748], ["Si", 0.5, 0.8333, 0.1748], ["Si", 0.5, 0.3333, 0.1748], ["Si", 0.6667, 0.6667, 0.1748], ["Si", 0.8333, 0.0, 0.1748], ["Si", 0.6667, 0.1667, 0.1748], ["Si", 0.8333, 0.5, 0.1748], ["Si", 0.0, 0.8333, 0.1748], ["Si", 0.0, 0.3333, 0.1748], ["C", 1.0, 0.5, 0.1893], ["C", 0.1667, 0.8333, 0.1893], ["C", 0.0, 0.0, 0.1893], ["C", 0.1667, 0.3333, 0.1893], ["C", 0.3333, 0.6667, 0.1893], ["C", 0.3333, 0.1667, 0.1893], ["C", 0.5, 0.5, 0.1893], ["C", 0.6667, 0.8333, 0.1893], ["C", 0.5, 1.0, 0.1893], ["C", 0.6667, 0.3333, 0.1893], ["C", 0.8333, 0.6667, 0.1893], ["C", 0.8333, 0.1667, 0.1893], ["Si", 1.0, 0.5, 0.2331], ["Si", 0.1667, 0.8333, 0.2331], ["Si", 0.0, 0.0, 0.2331], ["Si", 0.1667, 0.3333, 0.2331], ["Si", 0.3333, 0.6667, 0.2331], ["Si", 0.3333, 0.1667, 0.2331], ["Si", 0.5, 0.5, 0.2331], ["Si", 0.6667, 0.8333, 0.2331], ["Si", 0.5, 1.0, 0.2331], ["Si", 0.6667, 0.3333, 0.2331], ["Si", 0.8333, 0.6667, 0.2331], ["Si", 0.8333, 0.1667, 0.2331], ["C", 0.1667, 0.6667, 0.2477], ["C", 0.3333, 0.0, 0.2477], ["C", 0.1667, 0.1667, 0.2477], ["C", 0.3333, 0.5, 0.2477], ["C", 0.5, 0.8333, 0.2477], ["C", 0.5, 0.3333, 0.2477], ["C", 0.6667, 0.6667, 0.2477], ["C", 0.8333, 0.0, 0.2477], ["C", 0.6667, 0.1667, 0.2477], ["C", 0.8333, 0.5, 0.2477], ["C", 0.0, 0.8333, 0.2477], ["C", 0.0, 0.3333, 0.2477], ["H", 0.1667, 0.6667, 0.2725], ["H", 0.3333, 0.0, 0.2725], ["H", 0.1667, 0.1667, 0.2725], ["H", 0.3333, 0.5, 0.2725], ["H", 0.5, 0.8333, 0.2725], ["H", 0.5, 0.3333, 0.2725], ["H", 0.6667, 0.6667, 0.2725], ["H", 0.8333, 0.0, 0.2725], ["H", 0.6667, 0.1667, 0.2725], ["H", 0.8333, 0.5, 0.2725], ["H", 0.0, 0.8333, 0.2725], ["H", 0.0, 0.3333, 0.2725], ["Ti", 0.6676, 0.5306, 0.934], ["O", 0.3149, 0.7079, 0.7694], ["O", 0.7982, 0.8457, 0.8447], ["Ti", 0.1629, 0.0102, 0.9347], ["Ti", 0.9835, 0.3049, 0.6982], ["O", 0.6796, 0.193, 0.9098], ["Ti", 0.6475, 0.8283, 0.9207], ["O", 0.1387, 0.6964, 0.7251], ["O", 0.6683, 0.33, 0.9616], ["Ti", 0.7957, 0.5445, 0.7631], ["O", 0.087, 0.0007, 0.8428], ["O", 0.313, 0.1663, 0.671], ["O", 0.5425, 0.2111, 0.7274], ["O", 0.8101, 0.222, 0.7255], ["O", 0.6682, 0.6751, 0.9104], ["O", 0.9724, 0.6807, 0.8561], ["O", 0.9508, 0.1923, 0.8569], ["Ti", 0.1282, 0.5683, 0.7638], ["O", 0.8193, 0.4933, 0.7221], ["Ti", 0.6262, 0.8355, 0.8354], ["O", 0.4656, 0.8053, 0.9099], ["O", 0.7945, 0.6984, 0.7887], ["O", 0.64, 0.9972, 0.8508], ["O", 0.1595, 0.8136, 0.6729], ["Sc", 0.9623, 0.2313, 0.7624], ["O", 0.0998, 0.9096, 0.789], ["O", 0.7407, 0.2698, 0.8468], ["O", 0.633, 0.5635, 0.7433], ["O", 0.0234, 0.1764, 0.7195], ["Ti", 0.7669, 0.156, 0.8747], ["Ti", 0.1416, 0.3217, 0.9214], ["O", 0.3216, 0.9444, 0.7478], ["O", 0.5216, 0.5031, 0.9617], ["O", 0.5333, 0.3437, 0.9138], ["O", 0.5862, 0.8157, 0.7909], ["O", 0.6885, 0.8369, 0.6722], ["O", 0.0687, 0.4272, 0.7332], ["Ti", 0.6429, 0.1426, 0.7037], ["Ti", 0.3377, 0.8382, 0.9359], ["O", 0.3339, 0.1595, 0.961], ["Ti", 0.1864, 0.1744, 0.6996], ["O", 0.8327, 0.1945, 0.9626], ["Ti", 0.4708, 0.9016, 0.7678], ["Ti", 0.3607, 0.1471, 0.7472], ["O", 0.3371, 0.6833, 0.6734], ["O", 0.8474, 0.5206, 0.9133], ["O", 0.4874, 0.9992, 0.9611], ["Ti", 0.3113, 0.6309, 0.8819], ["O", 0.1615, 0.3311, 0.9623], ["Ti", 0.1127, 0.8483, 0.7514], ["Sc", 0.572, 0.4092, 0.7055], ["O", 0.7992, 0.1692, 0.7914], ["Ti", 0.972, 0.6348, 0.6993], ["O", 0.6518, 0.308, 0.6738], ["Ti", 0.5099, 0.1845, 0.9301], ["Sc", 0.9493, 0.8002, 0.8241], ["Ti", 0.0029, 0.6828, 0.896], ["O", 0.0127, 0.0073, 0.6722], ["Sc", 0.3344, 0.8286, 0.6991], ["O", 0.9847, 0.4871, 0.963], ["O", 0.9474, 0.7691, 0.7264], ["O", 0.4978, 0.0032, 0.6726], ["O", 0.5457, 0.9546, 0.7285], ["O", 0.9943, 0.4895, 0.6735], ["O", 0.23, 0.3003, 0.8317], ["O", 0.8128, 0.6491, 0.9625], ["O", 0.3414, 0.0161, 0.9153], ["O", 0.1684, 0.033, 0.729], ["Ti", 0.0937, 0.3486, 0.8329], ["O", 0.518, 0.4942, 0.6727], ["O", 0.1661, 0.5151, 0.8543], ["O", 0.0295, 0.0014, 0.9625], ["O", 0.1327, 0.15, 0.9089], ["O", 0.1768, 0.8488, 0.9604], ["O", 0.3509, 0.2959, 0.7237], ["O", 0.2943, 0.4856, 0.9054], ["O", 0.7121, 0.3825, 0.7848], ["Ti", 0.6742, 0.7346, 0.7647], ["O", 0.0455, 0.1373, 0.788], ["O", 0.787, 0.9883, 0.9005], ["O", 0.9756, 0.3229, 0.9101], ["O", 0.8228, 0.1747, 0.6714], ["O", 0.9997, 0.6327, 0.7748], ["O", 0.193, 0.7065, 0.9027], ["O", 0.4689, 0.6956, 0.8548], ["O", 0.5091, 0.0419, 0.7951], ["Sc", 0.8456, 0.8568, 0.6983], ["O", 0.7716, 0.8768, 0.74], ["O", 0.0756, 0.4155, 0.7925], ["Ti", 0.6786, 0.2143, 0.8068], ["Ti", 0.8523, 0.3449, 0.9374], ["O", 0.0274, 0.8675, 0.9059], ["O", 0.1449, 0.3144, 0.6724], ["O", 0.6661, 0.8419, 0.962], ["Sc", 0.9672, 0.0078, 0.8782], ["Ti", 0.178, 0.1283, 0.8097], ["O", 0.3261, 0.6991, 0.9626], ["O", 0.8486, 0.6767, 0.6723], ["O", 0.3489, 0.189, 0.786]]}, "definitions": "The barrier for holes is the channel's valence edge less the insulator's, and that for electrons is the insulator's conduction edge less the channel's. By our own rule, the glass's valence edge passes over one filled level for every 20 anions, which in oxides usually puts it 0.2 to 0.7 eV under the highest, and with nitrogen can put it further. Its conduction edge passes over up to as many empty levels that are spread over fewer than ten atoms.", "run_times": ["r²SCAN and HSE06 on the channel's crystal (8 atoms): 8 s on 16 vCPUs (Intel Xeon).", "melt, quench and vibrations of the glass with PET-MAD, 6 runs (116 atoms): 2,890 to 3,212 s each on 4 vCPUs (AMD EPYC).", "r²SCAN relaxation of the glass in the DFT code, 6 runs (116 atoms): 188 to 432 s each on 16 vCPUs (AMD EPYC, Intel Xeon).", "levels of the glass in the DFT code, once with HSE06 and twice with dielectric-dependent PBE0, 6 runs (116 atoms): 326 to 582 s each on 16 vCPUs (AMD EPYC, Intel Xeon).", "melt and quench of the insulator on the channel with PET-MAD, 10 runs (267 atoms): 1,107 to 2,271 s each on 16 vCPUs (AMD EPYC, Intel Xeon).", "r²SCAN relaxation of the stack in the DFT code, 10 runs (363 atoms): 186 to 449 s each on 16 vCPUs (Intel Xeon)."]}